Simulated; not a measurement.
{"formula": "La3MgIn12", "space_group": "P4/mmm", "property": "relaxed structure and formation energy", "method": {"name": "r²SCAN", "program": "dft", "known_error": "On alloys and other crystals with few anions or none in our tests, it missed measured formation enthalpies by 0.05 eV per atom and volumes by 1.5% on average. Its competing phases and elements may have used any of our builds. Put on one zero, their energies agreed within 0.13 meV per atom in nine of ten, but about one magnetic run in fifty ended in another state."}, "notes": ["A learned potential took the relaxation's first steps, and DFT finished it. No distortion of lower symmetry was looked for, except any that an order of spins or orbitals brings, so the crystal may be unstable against one.", "The hull is built from a list of measured and predicted phases of these elements, in the same method. Most of those were relaxed by a learned potential and then loosely by DFT, which in a few left the potential's cell as it was.", "The states at the Fermi level are averaged over about 0.1 eV.", "A label such as La1 counts that element's sites, in the structure's order.", "The formation energy is relative to double hcp La, hcp Mg and tetragonal In.", "Our list of phases has no other structure of this formula, so none was compared."], "values": {"formation_energy_eV_per_atom": -0.456, "energy_above_hull_meV_per_atom": 14, "cohesive_energy_eV_per_atom": 3.1, "band_gap_eV": 0.0, "states_at_fermi_level_per_eV_per_atom": 0.43, "unenhanced_sommerfeld_coefficient_mJ_per_K2_per_mol_of_atoms": 1.02, "density_g_per_cm3": 7.15, "volume_Å3_per_atom": 26.39, "magnetic_order": "none", "dimensions_of_bonding": 3, "is_polar": false, "nearest_neighbours_Å": {"In–In": 3.18, "Mg–In": 3.18, "La–In": 3.35}, "neighbours": {"La1 and La2": "12 In at 3.35 to 3.42 Å [cuboctahedron]", "Mg": "12 In (8 at 3.18 and 4 at 3.35 Å) [cuboctahedron]", "In1 and In3": "4 La at 3.35 to 3.36 Å and 8 In at 3.22 to 3.59 Å [cuboctahedron]", "In2": "8 In at 3.18 Å and 4 Mg at 3.35 Å [cuboctahedron]", "In4": "8 In (2 at 3.22, 4 at 3.35 and 2 at 3.38 Å) and 4 La (2 at 3.38 and 2 at 3.42 Å) [cuboctahedron]", "In5": "2 Mg at 3.18 Å, 8 In (2 at 3.18, 4 at 3.35 and 2 at 3.59 Å) and 2 La at 3.38 Å [cuboctahedron]"}, "lowest_mixture_of_other_formulas": [{"formula": "LaIn3", "space_group": "P6_3/mmc", "share_of_atoms": 0.708, "formation_energy_eV_per_atom": -0.598, "structure_is_by_analogy": true}, {"formula": "Mg2In5", "space_group": "P4/mbm", "share_of_atoms": 0.219, "formation_energy_eV_per_atom": -0.096, "structure_is_by_analogy": true}, {"formula": "LaIn6", "space_group": "P4/nbm", "share_of_atoms": 0.073, "formation_energy_eV_per_atom": -0.353, "structure_is_by_analogy": true}], "energy_above_that_mixture_meV_per_atom": 14}, "structure": {"cell": {"a": 4.734, "c": 18.842}, "sites": [["La", "1a", 0, 0, 0], ["La", "2g", 0, 0, 0.2589], ["Mg", "1b", 0, 0, 0.5], ["In", "1c", 0.5, 0.5, 0], ["In", "1d", 0.5, 0.5, 0.5], ["In", "2h", 0.5, 0.5, 0.2437], ["In", "4i", 0, 0.5, 0.1282], ["In", "4i", 0, 0.5, 0.3871]], "relaxed_in": "r²SCAN", "before_relaxation": {"source": "a calculated one from the Alexandria database", "space_group": "P4/mmm", "cell": {"a": 4.767, "c": 18.825}, "sites": [["La", "1a", 0, 0, 0], ["La", "2g", 0, 0, 0.2574], ["Mg", "1b", 0, 0, 0.5], ["In", "1c", 0.5, 0.5, 0], ["In", "1d", 0.5, 0.5, 0.5], ["In", "2h", 0.5, 0.5, 0.2481], ["In", "4i", 0, 0.5, 0.1286], ["In", "4i", 0, 0.5, 0.3857]]}}, "notes_on_the_results": {"notes": ["No lower state came from starting with parallel or opposed spins."]}, "run_times": {"relaxation_and_ground_state": ["The learned potential PET-MAD, first guess at the structure, which DFT may not use (16 atoms): 15 s on 4 vCPUs (AMD EPYC).", "r²SCAN single point, 8 runs (16 atoms): from 10 s (128 k-points, light settings) to 24 s (72 k-points, spin-polarised, light settings) on 4 vCPUs, summing to 2.2 min.", "r²SCAN single point, 6 runs: from 9 s (32 atoms, 36 k-points, spin-polarised, light settings) to 17 s (32 atoms, 50 k-points, spin-polarised, light settings) on 16 vCPUs (AMD EPYC), summing to 80 s.", "r²SCAN relaxation (16 atoms, 98 k-points, 6 steps): 13 s on 16 vCPUs (AMD EPYC).", "r²SCAN single point with band energies (16 atoms, 144 k-points, bands at 75 k-points): 18 s on 16 vCPUs (AMD EPYC).", "Together these used 39 vCPU-minutes."]}}